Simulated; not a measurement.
{"formula": "Ta2AlC", "space_group": "P6_3/mmc", "property": "relaxed structure and ground state", "method": {"name": "RPBE", "program": "dft", "in_general": "The crystal is relaxed with density functional theory in a plane-wave PAW code, using RPBE, a GGA functional, with spin. DFT starts from a learned potential's guess (PET-MAD or PET-OMat) where that lies near the starting structure, and from the starting structure too where the guess goes far. A few collinear magnetic orders are tried wherever a moment survives, and the relaxation keeps the starting symmetry unless such an order lowers it. All this is at 0 K, for perfectly ordered crystals, without zero-point energy, spin–orbit coupling, a Hubbard U or long-range dispersion forces."}, "structure": {"cell": {"a": 3.107, "c": 14.039}, "sites": [["Ta", "4f", "1/3", "2/3", 0.5898], ["Al", "2c", "1/3", "2/3", 0.25], ["C", "2a", 0, 0, 0]], "relaxed_in": "RPBE", "starting_structure": "a calculated one from the Materials Project", "before_relaxation": {"space_group": "P6_3/mmc", "cell": {"a": 3.08, "c": 13.933}, "sites": [["Ta", "4f", "1/3", "2/3", 0.5899], ["Al", "2c", "1/3", "2/3", 0.25], ["C", "2a", 0, 0, 0]]}}, "values": {"volume_Å3_per_atom": 14.67, "density_g_per_cm3": 11.34, "formation_energy_eV_per_atom": -0.516, "band_gap_eV": 0.0, "magnetic_order": "none"}, "notes_on_the_results": {"notes": ["Relaxed Ta₂AlC: space group P6_3/mmc, 8 atoms in the primitive cell, 14.67 Å³ per atom, 11.34 g/cm³", "Neighbours: Ta has 3 C at 2.19 Å, 3 Al at 2.88 Å and 9 Ta (3 at 3.10 and 6 at 3.11 Å). Al has 6 Ta at 2.88 Å and 6 Al at 3.11 Å [anticuboctahedron]. C has 6 Ta at 2.19 Å [CTa₆ octahedron].", "Formation energy: −0.516 eV per atom, from bcc Ta (space group Im-3m), fcc Al (space group Fm-3m) and graphite (space group P6_3/mmc).", "Magnetism: no moments. No lower state came from starting with parallel spins.", "Band gap (RPBE): none, so it is a metal. The density of states at the Fermi level, averaged over about 0.1 eV, is 0.36 per eV per atom."]}, "run_times": {"this_calculation": ["RPBE single point, 5 runs (8 atoms): from 3 s (363 k-points, light settings) to 5 s (363 k-points, spin-polarised, light settings) on 4 vCPUs (AMD EPYC), summing to 22 s.", "RPBE relaxation, 2 runs (8 atoms): 5 s (432 k-points, 6 steps) and 16 s (1,024 k-points, 4 steps) on 4 vCPUs (AMD EPYC).", "RPBE single point with band energies (8 atoms, 507 k-points, bands at 164 k-points): 6 s on 4 vCPUs (AMD EPYC).", "Together these used 3.3 vCPU-minutes."]}}